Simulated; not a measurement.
{"fragment": "CHNH2", "formula": "CH3N", "face": "β-Mo₂N(001)", "about": "Part of a network of reactions for the thermal atomic layer deposition of Mo2N on itself. The slab was cut from the crystal at rev-vdW-DF2's lattice (a = 4.244, c = 7.987 Å), and is 10.3 Å thick, with its lowest 67% of atoms held and Mo and N outermost. In rev-vdW-DF2 it had the lowest surface energy of 12 endings with the film's own formula, of 8 low-index faces that aren't polar, each in its smallest cell. In rev-vdW-DF2's tests of this slab with Cl, CO and an adatom, a finer k-mesh than the energies' moved an energy of adsorption by up to 0.03 eV (1.3%), a wider cell (where the site was the same) by 0.01 eV (0.4%), and more held layers by 0.01 eV (0.6%), where the percentages are of those energies' mean size. In rev-vdW-DF2 3.5% of the bulk crystal's phonon modes are imaginary, down to 125i cm⁻¹, so it may distort, though this slab didn't. By that functional's static energies this ending would take up more N wherever the film is stable, so a lone fragment here binds to a face that would probably be partly covered. Vibrations are taken on a rigid slab, so by the reduced mass the stretch of a bond to one of its N, other than H's, can be a quarter or more too low. The film is taken to be this form of the crystal, though it may grow in another, or be amorphous.", "method": "Plane-wave PAW DFT. rev-vdW-DF2 made the structures and vibrations, from starts that learned potentials proposed, and r²SCAN+rVV10, optB88-vdW and RPBE are single points on those structures. optB88-vdW is close kin to rev-vdW-DF2, so their agreement shows little, and RPBE has no dispersion, so it binds large fragments too weakly. A star marks what is adsorbed. Each fragment is alone in its cell on a clean face, where a film that grows is crowded and rough. Energies are electronic, with no zero-point energy unless they say so. The slab is Mo72N36, with its lowest 72 atoms held, in a cell of 1.08 nm² by 25 Å, with a dipole correction. Its k-mesh is 2×2 shifted for structures and 3×3 shifted for energies, which are extrapolated from a Gaussian smearing of 0.2 eV. Each energy had a search for lower electronic states. rev-vdW-DF2's also tested for a magnet, and the other methods have spin only where it found one. Free molecules and solids were relaxed in rev-vdW-DF2 too, in cells and meshes of their own, and each method has one cutoff for them and the slab. Atoms count as bonded within 1.22 times the sum of their covalent radii plus 0.1 Å, and hollows of different stacking aren't told apart. Wavenumbers are with the slab held still, so by the reduced mass the stretch of a bond to one of its atoms is too low, by up to about half where that atom is much the lighter.", "search": "The learned potential PET-MAD relaxed 40 starts, which were made by docking it at random sites. It then tried 16 changes to the lowest. Another learned potential relaxed 96 more starts. DFT relaxed 5 of the proposed structures.", "known_errors": ["Against 9 binding energies of H, O and small molecules on Ru, Rh and Ir, derived from measurements, the mean absolute error was 0.33 eV (29% of the mean size) in rev-vdW-DF2, 0.49 (43%) in r²SCAN+rVV10, 0.33 (29%) in optB88-vdW and 0.29 (25%) in RPBE. In rev-vdW-DF2, all of them were too strong. RPBE's error is mostly that of NH₃ and two alkanes, which it binds too weakly or not at all. In rev-vdW-DF2, 7 differences between them of over 0.2 eV (0.61 on average) were 25% off, and 100% had the right sign. So rev-vdW-DF2 missed our pass mark (0.2 eV and 25%, with differences under 50% off and 85% right in sign). Trends between faces are barely tested. No measured case had a halogen, a precursor or a large ligand, or was on Mo or a compound.", "A random 75 early fragments were searched again, about three times as hard and from another seed. In rev-vdW-DF2 that found a state over 0.1 eV lower (3% of a mean formation energy) in 6 of them, by at most 0.8 eV. The larger ones among them had had about 50 to 65 starts on PET-MAD, where later ones have 112."], "formation_energy_eV": {"reaction": "CH4(g) + NH3(g) → CHNH2* + 2 H2(g)", "rev-vdW-DF2": 0.49, "r²SCAN+rVV10": 0.59, "optB88-vdW": 0.5, "RPBE": 1.49, "range": "1.00 eV, 130% of their mean size (0.10 eV without RPBE)", "signs": "agree"}, "in_rev-vdW-DF2": {"bonded": "C to 2 Mo; N to 1 Mo", "bonds_to_the_slab_Å": {"C1–Mo(s)": [2.11, 2.26], "N3–Mo(s)": [2.26]}, "own_bonds_Å": {"C1–H2": 1.11, "C1–N3": 1.49, "N3–H4": 1.03, "N3–H5": 1.03}, "bader_charge_e": -0.65, "bader_charges_e": {"C1": -0.33, "H2": 0.01, "N3": -1.04, "H4": 0.34, "H5": 0.36}, "work_function_eV": {"clean": 4.15, "with_it": 3.72}, "d_band_centre_of_the_bonded_atoms_when_clean_eV": -0.32, "largest_move_of_a_slab_atom_Å": 0.2, "wavenumbers_cm-1": "175 244 332 386 460 499 602 924 985 1097 1188 1555 2853 3258 3334", "poses_and_their_eV_above_it_on_the_structures_mesh": [["C to 2 Mo; N to 1 Mo", 0.0], ["C to 2 Mo; N to 1 Mo", 0.08], ["C to 3 Mo; N to 1 Mo", 0.09], ["C to 2 Mo; N to 1 Mo", 0.19]], "structure_Å": "C1 0.00 0.00 1.25; H2 -0.71 0.16 2.09; N3 1.34 -0.45 1.72; H4 1.90 0.28 2.19; H5 1.24 -1.22 2.39; Mo(s) -0.74 -1.20 -0.32; Mo(s) -0.60 1.63 -0.19; Mo(s) 2.20 -1.20 -0.23"}, "run_times": ["a search for a fragment's poses with the learned potential PET-MAD (113 atoms): 184 s on 16 vCPUs (Intel Xeon).", "relaxations with a learned potential, and not DFT (113 atoms): 13 s on one shared H100.", "rev-vdW-DF2 relaxation of a slab, 6 runs (108 to 113 atoms): 56 to 365 s each on 16 vCPUs (AMD EPYC, Intel Xeon).", "rev-vdW-DF2 single point on a slab, with a search for lower electronic states, 3 runs (108 to 113 atoms): 35 to 2,218 s each on 16 vCPUs (AMD EPYC, Intel Xeon).", "r²SCAN+rVV10 single point on a slab, with a search for lower electronic states, 2 runs (108 to 113 atoms): 332 to 345 s each on 16 vCPUs (AMD EPYC, Intel Xeon).", "optB88-vdW single point on a slab, with a search for lower electronic states, 2 runs (108 to 113 atoms): 82 to 247 s each on 16 vCPUs (AMD EPYC, Intel Xeon).", "RPBE single point on a slab, with a search for lower electronic states, 2 runs (108 to 113 atoms): 98 to 180 s each on 16 vCPUs (Intel Xeon).", "rev-vdW-DF2 force constants of an adsorbate by finite differences in the DFT code (113 atoms): 598 s on 16 vCPUs (AMD EPYC)."]}